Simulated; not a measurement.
{"formula": "Cs2KLuF6", "space_group": "I4/m", "property": "spin–orbit splittings at the band edges", "method": {"name": "r²SCAN with spin–orbit coupling", "program": "dft", "known_error": "In our tests on 11 semiconductors with no atom heavier than tellurium, r²SCAN's split-off energies were typically 5% under the measured ones (in Carrier and Wei, arXiv:cond-mat/0403409), while its gaps are usually too narrow, and its spin splittings have had only one test against measurement (Sakano et al., arXiv:1205.3005)."}, "notes": ["The bands, and so the gap, were made self-consistent with spin–orbit coupling, with no atom moved.", "The crystal has an inversion, which with time reversal keeps every level twofold, so no band's spins are split.", "r²SCAN puts lutetium's filled 4f level too high, so it may form the valence top here or mix into it, where a real crystal's doesn't.", "The remaining notes are on the crystal's structure and ground state.", "r²SCAN puts Lu's filled 4f levels above fluorine's 2p band, so a fluoride's gap can be too narrow in r²SCAN. In our tests two Lu fluorides' gaps lay 1.2 to 1.3 eV under those with Y in place of Lu, against 0.2 to 0.3 in HSE06.", "The gap of a halide in r²SCAN is typically 25 to 35% too narrow, by our tests."], "values": {"r²SCAN_gap_without_the_coupling_eV": 6.36, "r²SCAN_gap_with_the_coupling_eV": 5.72, "valence_top_at": "Γ", "conduction_bottom_at": "Γ", "valence_spin_splitting_meV": 0, "valence_spin_splitting_coefficient_α_eV_Å": 0, "conduction_spin_splitting_meV": 0, "conduction_spin_splitting_coefficient_α_eV_Å": 0}, "structure": {"cell": {"a": 6.608, "c": 9.403}, "sites": [["Cs", "4d", 0, 0.5, 0.25], ["K", "2a", 0, 0, 0], ["Lu", "2b", 0, 0, 0.5], ["F", "4e", 0, 0, 0.2734], ["F", "8h", 0.2482, 0.2988, 0]], "relaxed_in": "r²SCAN", "starting_structure": "a calculated one from the Alexandria database"}, "ground_state": {"method": "r²SCAN", "program": "dft", "energy_above_hull_meV_per_atom": 0, "magnetic_order": "none"}, "notes_on_the_results": {"notes": ["Without the coupling, neither edge is a threefold level that lies clear of the other bands, so no split-off energy is given."]}, "run_times": {"this_property": ["r²SCAN+SOC single point with band energies (10 atoms, 4×4×4 k-mesh, with a search for the band edges over many further k-points): 7 s on 16 vCPUs (Intel Xeon)."]}}